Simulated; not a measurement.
{"formula": "Mn2Pd3CuIn2", "space_group": "R3m", "property": "electric field gradients and quadrupole couplings", "method": {"name": "r²SCAN", "program": "our DFT code", "known_error": "In our tests on 74 crystals, none a known magnet or with a U, 83 quadrupole couplings lay typically 10% from the measured ones, but small ones can be far off, and in four salts with nearly degenerate d orbitals Fe's Mössbauer splittings were mostly 1.6 to 3 times too large."}, "notes": ["The gradients are for atoms at rest. Vzz is the tensor's principal value of largest size. A coupling is the size of eQVzz/h, for the isotope's tabulated quadrupole moment Q (Stone, IAEA, INDC(NDS)-0833, 2021). A site's number counts its element's sites in the structure's order.", "Spin–orbit coupling is left out, which can move the gradients at and beside In. In our tests it moved some heavy elements' by next to nothing, and Bi's in Bi₂Se₃ by over half.", "The gradients are those of the magnetic state, whose order, uneven filling of the orbitals or slight distortion can give a site a gradient or an asymmetry that the structure's symmetry forbids. Where it makes a site's atoms differ, the largest is given. An NQR line leaves out the hyperfine field of that order, which would split it.", "The remaining notes are on the crystal's structure and ground state.", "r²SCAN can give a metal moments that are too large, or that the real one lacks, and can choose the wrong order."], "caution": "Some of these results are doubtful; see the notes after them.", "structure": {"cell": {"a": 4.481, "c": 21.961}, "sites": [["Mn", "3a", 0, 0, 0], ["Mn", "3a", 0, 0, 0.4974], ["Pd", "3a", 0, 0, 0.1245], ["Pd", "3a", 0, 0, 0.6228], ["Pd", "3a", 0, 0, 0.8735], ["Cu", "3a", 0, 0, 0.3747], ["In", "3a", 0, 0, 0.2506], ["In", "3a", 0, 0, 0.7471]], "relaxed_in": "r²SCAN", "starting_structure": "a calculated one from the Materials Project"}, "values": {"sites": {"Mn1": {"Vzz_1e21_V_per_m2": -1.27, "asymmetry": 0.0, "isotope": "55Mn", "quadrupole_coupling_size_MHz": 10.2, "highest_NQR_line_MHz": 3.05}, "Mn2": {"Vzz_1e21_V_per_m2": 1.09, "asymmetry": 0.0, "isotope": "55Mn", "quadrupole_coupling_size_MHz": 8.71, "highest_NQR_line_MHz": 2.61}, "Pd1": {"Vzz_1e21_V_per_m2": 0.3, "asymmetry": 0.0, "isotope": "105Pd", "quadrupole_coupling_size_MHz": 4.77, "highest_NQR_line_MHz": 1.43}, "Pd2": {"Vzz_1e21_V_per_m2": -0.38, "asymmetry": 0.0, "isotope": "105Pd", "quadrupole_coupling_size_MHz": 6.14, "highest_NQR_line_MHz": 1.84}, "Pd3": {"Vzz_1e21_V_per_m2": -0.84, "asymmetry": 0.0, "isotope": "105Pd", "quadrupole_coupling_size_MHz": 13.4, "highest_NQR_line_MHz": 4.03}, "Cu": {"Vzz_1e21_V_per_m2": 0.28, "asymmetry": 0.0, "Vzz_axis": "along c (along its bonds to In and Mn)", "isotope": "63Cu", "quadrupole_coupling_size_MHz": 1.51, "highest_NQR_line_MHz": 0.753}, "In1": {"Vzz_1e21_V_per_m2": 3.31, "asymmetry": 0.0, "isotope": "115In", "quadrupole_coupling_size_MHz": 61.8, "highest_NQR_line_MHz": 10.3}, "In2": {"Vzz_1e21_V_per_m2": -2.89, "asymmetry": 0.0, "isotope": "115In", "quadrupole_coupling_size_MHz": 53.9, "highest_NQR_line_MHz": 8.98}}}, "ground_state": {"method": "r²SCAN", "program": "our DFT code", "energy_above_hull_meV_per_atom": 33, "magnetic_order": "ferromagnetic"}, "notes_on_the_results": {"notes": ["At Cu, a coarser mesh of k-points changes the gradient by 6%.", "By Löwdin's projections, Cu's d orbitals hold 9.77 electrons, and dxy + dx²−y² − (dxz + dyz)/2 − dz² is 0.00, with z along the axis of Vzz. These counts move charge from anions to cations, so they compare only between sites with like neighbours, and to about 0.03 electron. A positive imbalance makes Vzz more positive, but uneven p orbitals, which aren't counted, often outweigh it.", "The gradient at Pd1, Pd2 and Pd3 is what is left of large parts that cancel. In our repeats of gradients over 0.3 × 10²¹ V/m² that passed our other checks, our DFT code's and VASP's sizes differed by over a quarter at 3 of 36 sites of Pd and 12 of 55 of Pt.", "At Mn1, Mn2, Pd1, Pd2, Pd3, In1 and In2, a coarser mesh of k-points may change the gradient by up to a quarter, or by 0.04 × 10²¹ V/m² where it is small."]}, "run_times": {"this_property": ["Our DFT code, r²SCAN single point with electric field gradients, 2 runs (8 atoms, spin-polarised): 50 s (1,372 k-points) and 98 s (2,916 k-points) on 16 vCPUs (AMD EPYC).", "Our DFT code, r²SCAN single point (8 atoms, 864 k-points, spin-polarised): 46 s on 16 vCPUs (AMD EPYC).", "Together these used 52 vCPU-minutes."]}}